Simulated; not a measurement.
{"formula": "Sr2BiScO6", "space_group": "Fm-3m", "property": "refractive index and optical absorption", "method": {"name": "r²SCAN by independent particles, moved to HSE06's gap, without excitons, local fields, phonons or spin–orbit coupling", "program": "dft", "known_error": "In our tests on 54 crystals with direct gaps over 1.2 eV, it missed the refractive index measured below the gap by 3% on average, while Abbe numbers were about a quarter too high, and absorption near the edge was often only half the measured."}, "notes": ["If p, d or f levels of Bi form a band edge, spin–orbit coupling mixes them, which can brighten a weak or forbidden transition, though not one that parity forbids.", "The onsets share the error of HSE06's gap. In our tests on 150 semiconductors to which it gave 1 to 4 eV, HSE06 missed the measured gap by 0.3 eV on average, and was up to about 1 eV too narrow in ionic ones.", "The remaining notes are on the crystal's structure and ground state.", "The gap in r²SCAN is typically 20 to 30% too narrow, by our tests."], "values": {"refractive_index_at_long_wavelengths": 1.98, "electronic_permittivity": 3.93, "refractive_index_at_589_nm": 2.03, "abbe_number": 30, "onset_of_direct_absorption_at_1_per_μm_eV": 4.69, "onset_above_band_gap_eV": 0.83, "onset_of_direct_absorption_at_10_per_μm_eV": 4.87, "direct_absorption_at_589_nm_per_μm": 0, "efficiency_of_an_ideal_solar_cell_0.5_μm_thick_by_direct_absorption_percent": 0.0}, "structure": {"cell": {"a": 8.243}, "sites": [["Sr", "8c", 0.25, 0.25, 0.25], ["Bi", "4a", 0, 0, 0], ["Sc", "4b", 0.5, 0.5, 0.5], ["O", "24e", 0.2502, 0, 0]], "relaxed_in": "r²SCAN", "starting_structure": "a calculated one from the Open Quantum Materials Database"}, "ground_state": {"method": "r²SCAN", "program": "dft", "energy_above_hull_meV_per_atom": 47, "magnetic_order": "none"}, "notes_on_the_results": {"notes": ["Every transition is moved up by 1.08 eV, which makes the least direct gap 3.89 eV, as in HSE06. The band gap in HSE06 is 3.85 eV, and without phonons nothing is absorbed between the two.", "The transition across r²SCAN's least direct gap, at X, is forbidden or nearly so: its Kane energy 2|p|²/m is under 0.01 eV. The first transition at that point whose mean Kane energy is 1 eV or more lies 0.97 eV higher.", "Direct absorption that is under 1 per μm, but can still matter in a thick piece, begins at the least direct gap of 3.89 eV.", "Up to 11 eV, the mean ε₂, smoothed by 0.1 eV, has peaks of 4.4 at 5.2 eV, 4.0 at 7.3 eV, 6.2 at 8.3 eV and 5.1 at 10.5 eV.", "The remaining notes are on the crystal's structure and ground state.", "The crystal lies 47 meV per atom above another structure of this formula, one from Alexandria in space group P2_1/c."]}, "run_times": {"this_property": ["HSE06 single point (10 atoms, 4×4×4 k-mesh): 9 s on 16 vCPUs (AMD EPYC).", "r²SCAN single point with independent-particle optics (10 atoms, 5×5×5 k-mesh, 87 bands, k·p interpolation between the k-points): 25 s on 4 vCPUs (AMD EPYC).", "r²SCAN single point with independent-particle optics (10 atoms, 5×5×5 k-mesh, 1 k-point for the optics, 32 empty bands): 6 s on 4 vCPUs (AMD EPYC).", "Together these used 4.5 vCPU-minutes."]}}